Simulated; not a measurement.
{"formula": "C6H9BrN2O6P2", "space_group": "P-1", "property": "band gap", "method": {"name": "HSE06, without phonons or spin–orbit coupling, but for the values that name the coupling", "program": "dft", "known_error": ""}, "notes": ["Coordinates of k are in the reciprocal axes of the conventional cell."], "values": {"band_gap_eV": 3.7, "gap_type": "indirect", "valence_top_at": "zone-boundary point k = (−0.5, 0.5, 0.5)", "conduction_bottom_at": "zone-boundary point k = (0, 0.5, 0)", "least_direct_gap_eV": 3.75, "least_direct_gap_at": "zone-boundary point k = (0, 0.5, −0.5)", "band_gap_with_spin_orbit_eV": 3.7}, "structure": {"cell": {"a": 7.154, "b": 8.606, "c": 10.332, "alpha": 102.9, "beta": 99.32, "gamma": 111.23}, "sites": [["C", "2i", 0.1469, 0.4027, 0.1972], ["C", "2i", 0.1921, 0.7121, 0.289], ["C", "2i", 0.1971, 0.7208, 0.4274], ["C", "2i", 0.2306, 0.8763, 0.5203], ["C", "2i", 0.2463, 0.0123, 0.3422], ["C", "2i", 0.2549, 0.0243, 0.4774], ["H", "2i", 0.1744, 0.594, 0.0942], ["H", "2i", 0.183, 1.013, 0.9289], ["H", "2i", 0.1759, 0.6067, 0.4609], ["H", "2i", 0.2148, 0.4105, 0.3027], ["H", "2i", 0.2163, 0.852, 0.1516], ["H", "2i", 0.2376, 0.8847, 0.6272], ["H", "2i", 0.262, 0.1169, 0.2974], ["H", "2i", 0.3266, 0.6196, 0.7795], ["H", "2i", 0.3277, 0.4353, 0.9138], ["P", "2i", 0.1317, 0.7418, 0.854], ["P", "2i", 0.2959, 0.3251, 0.0886], ["O", "2i", 0.1542, 0.9213, 0.8358], ["O", "2i", 0.2153, 0.6572, 0.7395], ["O", "2i", 0.2289, 0.7485, 0.995], ["O", "2i", 0.2194, 0.357, 0.9496], ["O", "2i", 0.2346, 0.1346, 0.0712], ["O", "2i", 0.4754, 0.5538, 0.8447], ["N", "2i", 0.1705, 0.5739, 0.1879], ["N", "2i", 0.2169, 0.8599, 0.2535], ["Br", "2i", 0.3098, 0.2394, 0.6059]], "relaxed_in": "r²SCAN+rVV10", "starting_structure": "a measured one from the Crystallography Open Database"}, "ground_state": {"method": "r²SCAN+rVV10", "program": "dft", "energy_above_hull_meV_per_atom": 213, "band_gap_eV": 2.88, "magnetic_order": "none"}, "notes_on_the_results": {"notes": ["Spin–orbit coupling doesn't change the gap in r²SCAN on this structure, and so is taken not to change HSE06's."]}, "run_times": {"this_property": ["HSE06 single point with band energies (52 atoms, 24 k-points, bands at 5 k-points): 56 s on 32 vCPUs (Intel Xeon).", "r²SCAN single point, 2 runs (52 atoms): 7 s (24 k-points) and 33 s (96 k-points) on 16 vCPUs.", "r²SCAN single point with band energies, 3 runs (52 atoms, 24 k-points): from 15 s (bands at 15 k-points) to 30 s (bands at 93 k-points) on 16 vCPUs (Intel Xeon), summing to 73 s.", "r²SCAN+SOC single point with band energies (52 atoms, 24 k-points, with a search for the band edges over many further k-points): 20 s on 16 vCPUs (AMD EPYC).", "Together these used 65 vCPU-minutes.", "Of these, the runs added for a study of the band edges with spin–orbit coupling (methods run: r²SCAN, r²SCAN+SOC) used 35 vCPU-minutes.", "A calculation may also rest on runs that weren't added for it."]}}